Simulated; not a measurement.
{"formula": "LaCoSn3", "space_group": "Cmmm", "property": "orbital make-up of the electronic states", "method": {"name": "r²SCAN, with Löwdin's projections of the states", "program": "our DFT code", "known_error": "In our tests on 61 crystals, our DFT code and VASP agreed within 0.05 eV on a centre and 1 point on a share nine times in ten, but another choice of orbitals often changes a share by 10 to 60% of itself, and typically moves a centre by 0.1 eV, or by 0.3 for an early metal's d and 0.7 for a metal's p."}, "notes": ["Our DFT code projects the states on free atoms' orbitals, made orthogonal by Löwdin's method, and our own script averages over energy, so counts and shares are approximate.", "A shell's centre is the mean energy of the middle 80% of its filled states, over all its element's atoms, and its marks are the means around their 10% and 90% points. Its count includes its share of the bonds, so a formally empty shell has one too.", "Energies are from the Fermi level, and states are counted down to −12 eV, or −17 for La 5d, Sn 5s and Sn 5p. A shell may have gaps between its marks, so its centre is a mean and needn't be a level. Weight in a distant band can pull a mark far out, and the centre too.", "Densities of states are of both spins, and are converged to about 5%, except beside narrow peaks and in dips. Those at the Fermi level are averaged over about 0.1 eV, so beside a steep edge they take in its tail.", "The rest of the states lies in shells that aren't named, such as most elements' outer s, or in no orbital, as between the atoms. Most metals' empty p shells aren't projected on, so their neighbours' counts and shares take in part of that weight.", "The d shell of La is wide enough to take in part of the neighbours' states, so its weight in the filled states and at the Fermi level can be too high.", "The f shell of La is empty in the free atom, so its count is mixed in from other states, and its weight in the filled states and at the Fermi level depends much on the projection.", "These states are calculated without spin–orbit coupling, which would split Sn 5p.", "The remaining notes are on the crystal's structure and ground state.", "r²SCAN puts the magnetic metals Cr, Fe and Co too low in energy beside many of their compounds, so one that has been made can seem unstable, most of all where that element is among its competing phases. r²SCAN puts grey tin, the reference for Sn, about 0.1 eV per atom too far below white tin, the metal (against the real difference in Mehl et al., arXiv:2010.07168). So a metal's formation energy can be about 0.1 eV too high for each Sn atom, as our fit to measured intermetallics also finds, with a wide scatter. That changes its energy above the hull only where elemental Sn is a competing phase.", "r²SCAN can give a metal moments that are too large, or that the real one lacks, and can choose the wrong order."], "caution": "The crystal's structure or ground state is in some doubt; see the notes after the results.", "structure": {"cell": {"a": 4.543, "b": 23.899, "c": 4.525}, "sites": [["La", "4i", 0, 0.169, 0], ["Co", "4j", 0, 0.3912, 0.5], ["Sn", "4i", 0, 0.4396, 0], ["Sn", "4j", 0, 0.0606, 0.5], ["Sn", "4j", 0, 0.2871, 0.5]], "relaxed_in": "r²SCAN", "starting_structure": "a calculated one from the Alexandria database"}, "values": {"filled_shells": {"La 5d": {"electrons_per_atom": 2.2, "centre_eV": -2.23, "lower_mark_eV": -7.1, "upper_mark_eV": -0.4}, "La 4f": {"electrons_per_atom": 0.2, "centre_eV": -1.54, "lower_mark_eV": -4.7, "upper_mark_eV": -0.2}, "Co 3d": {"electrons_per_atom": 8.0, "centre_eV": -1.61, "lower_mark_eV": -3.0, "upper_mark_eV": -0.5}, "Sn 5s": {"electrons_per_atom": 1.4, "centre_eV": -7.56, "lower_mark_eV": -9.6, "upper_mark_eV": -3.9}, "Sn 5p": {"electrons_per_atom": 2.7, "centre_eV": -2.82, "lower_mark_eV": -6.8, "upper_mark_eV": -0.9}}, "states_at_the_fermi_level_per_eV_per_atom": 0.5, "mean_states_per_eV_per_atom_in_ranges_from_the_fermi_level": {"−1.5 to 0 eV": 0.91, "−0.3 to 0 eV": 0.55, "0 to 0.3 eV": 0.53, "0 to 1.5 eV": 0.5}, "shares_at_the_fermi_level_percent": {"Co 3d": 45, "Sn 5p": 23, "La 5d": 22, "Sn 5s": 3, "La 4f": 3, "the rest": 4}, "states_at_the_fermi_level_per_eV_per_atom_of_its_element": {"La 5d": 0.55, "La 4f": 0.069, "Co 3d": 1.13, "Sn 5s": 0.026, "Sn 5p": 0.19}}, "ground_state": {"method": "r²SCAN", "program": "our DFT code", "energy_above_hull_meV_per_atom": 23, "magnetic_order": "ferromagnetic", "kind_of_order_is_decided_in_this_method": false}, "notes_on_the_results": {"notes": ["Within 1.5 eV of the Fermi level the density of states, per eV and atom and averaged over about 0.1 eV, is highest (1.21) at −0.75 eV. Within 1.5 eV of the Fermi level it is lowest (0.29) at +0.70 eV.", "The remaining notes are on the crystal's structure and ground state.", "Another structure of this formula, one built by analogy with a form of LaCoGe₃, in space group I4mm, lies 7 meV per atom below the crystal.", "The magnetic order is undecided, since the lowest states are too close to rank with confidence."]}, "run_times": {"this_property": ["Our DFT code, r²SCAN single point with density of states (10 atoms, 8×8×8 k-mesh, 15×15×15 k-mesh for the density of states, spin-polarised): 4.7 min on 16 vCPUs (Intel Xeon)."]}}